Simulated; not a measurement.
{"formula": "AgCo2F6", "space_group": "P-1", "property": "magnetocrystalline anisotropy and orbital moments", "method": {"name": "r²SCAN with spin–orbit coupling, by second variation with a local stand-in for r²SCAN's exchange–correlation kernel in the spins' response", "program": "dft", "known_error": "On insulators with first-row d³ or high-spin d⁵ ions in our tests, it missed the measured anisotropy by up to 0.35 meV per magnetic atom."}, "notes": ["The finest k-mesh has 1,344 points, with 131 empty bands and a smearing of 0.1 eV.", "In the calculated order, spins are parallel out to 3.09 Å, and opposed in all of the Co–Co pairs at 3.11 Å and in none of the Ag–Co pairs at 3.77 Å. The real crystal's pattern can be another.", "An element's sites are numbered as they come in the structure.", "The remaining notes are on the crystal's structure and ground state.", "r²SCAN+U can choose the wrong magnetic order, or give one to a crystal that really has none."], "caution": "Some of these results are doubtful; see the notes after them.", "values": {"anisotropy_constant_MJ_per_m3": null}, "structure": {"cell": {"a": 4.713, "b": 5.225, "c": 5.282, "alpha": 117.65, "beta": 92.86, "gamma": 90.95}, "sites": [["Ag", "1a", 0, 0, 0], ["Co", "2i", 0.4985, 0.6647, 0.3298], ["F", "2i", 0.2708, 0.9916, 0.3416], ["F", "2i", 0.275, 0.3387, 0.9862], ["F", "2i", 0.2795, 0.6357, 0.6308]], "relaxed_in": "r²SCAN+U (U = 2.3 eV on Co)", "starting_structure": "a calculated one from the Alexandria database"}, "ground_state": {"method": "r²SCAN+U", "program": "dft", "energy_above_hull_meV_per_atom": 38, "magnetic_order": "antiferromagnetic"}, "notes_on_the_results": {"notes": ["None of the figures below is given as a value, since r²SCAN loses the gap that the crystal has in its ground state.", "Spin–orbit coupling is added to the collinear state by second variation. In r²SCAN the spin moments within atomic spheres are Ag ±0.31, Co ±2.74, F3 ±0.11, F1 ±0.06, F2 ±0.06 μB. This calculation leaves out the U, so its moments and gap differ from the ground state's. The magnetic atoms are taken to be those of Ag and Co.", "The easiest direction comes out as [1 −0.74 0.16]. Spins along [−0.74 −0.17 1] cost 0.391 meV per magnetic atom more, and along [0.53 1 0.85], the hardest, 0.694. The barrier between the first two is K = 1.64 MJ/m³, to within about 0.03 from the k-points and their smearing.", "Orbital moments within atomic spheres, in second variation, with the spins along [1 −0.74 0.16] and then along [−0.74 −0.17 1], and positive where parallel to the atom's spin: Ag 0.078 and 0.072; Co 0.089 and 0.088 μB.", "The remaining notes are on the crystal's structure and ground state.", "The crystal's relaxation began in space group P-31m with 9 atoms in the primitive cell, and didn't keep that symmetry.", "The crystal has moments on Ag, which has no U, and in our tests on such compounds so narrow a gap in r²SCAN+U was typically a seventh of HSE06's."]}, "run_times": {"this_property": ["r²SCAN single point with force-theorem magnetic anisotropy, 3 runs (18 atoms, spin-polarised): from 49 s (75 k-points) to 6.9 min (168 k-points, 1,344-point k-mesh for the non-self-consistent bands) on 16 vCPUs (AMD EPYC), summing to 9.7 min.", "pymatgen, Ewald sums of magnetic dipoles: 1 s on 4 vCPUs (AMD EPYC).", "Together these used 2.6 vCPU-hours."]}}